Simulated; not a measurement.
{"formula": "InSb", "space_group": "F-43m", "property": "point defect", "of": {"defect": "Mg on In's site"}, "method": {"name": "DD-RSH-CAM supercell at one k-point, with the atoms relaxed from where r²SCAN+rVV10 left them after a search in PBEsol, and corrected for its size, with r²SCAN+rVV10's changes of energy in a larger supercell of 128 atoms", "program": "VASP 6.6.1, with our DFT code for the band gap and the permittivities, and pydefect 0.10.1 for the correction", "known_error": "Four deep acceptors' levels were 0.4 to 1.2 eV deeper than measured; those tests had no larger supercell and no relaxation in the hybrid."}, "notes": ["Those differ slightly, which adds to the error of any difference between the runs, and can by itself fail a check.", "Charges from +1 to −1 were calculated, in a supercell of 54 atoms whose images lie 13.8 Å apart. There, at one mean-value k-point, away from Γ, VASP relaxed six defect structures with PBEsol, and then, with r²SCAN+rVV10, the best at each charge that the defect held. A relaxation stops, often at its first step in the second functional, once it is predicted to gain under 4 meV more in the first or 8 meV in the second, and that gain is counted. One that runs out of steps may have up to 50 meV left. The size correction (after Kumagai and Oba) uses a static permittivity of 16.0, from our DFT code's perturbation theory with r²SCAN. That functional gives this crystal a direct gap of only 0.12 eV, so the permittivity is a rough one, from a coarse k-mesh that avoids the points of high symmetry.", "Only the nearest neighbours are listed, so longer bonds may be left out.", "A shallow level's depth isn't the hybrid's own, since the model takes its mass and permittivity from the study in r²SCAN.", "The remaining notes are on the crystal's structure and ground state.", "With spin–orbit coupling a gap in r²SCAN+rVV10 is usually too narrow, so it needn't be nearer the real one than the gap without."], "caution": "Some of these results are doubtful; see the notes after them.", "values": {"host_band_gap_eV": 0.4, "stable_charges": [0, -1], "transition_levels": [{"charges": "0/-1", "above_valence_band_eV": 0.02, "below_conduction_band_eV": 0.39, "kind": "shallow acceptor"}]}, "measured": ["Measured on InSb (F-43m): defect level above the valence band 0.0099 eV (for Mg, acceptor)."], "structure": {"cell": {"a": 6.521}, "sites": [["In", "4a", 0, 0, 0], ["Sb", "4c", 0.25, 0.25, 0.25]], "relaxed_in": "r²SCAN+rVV10", "starting_structure": "a measured one from the Crystallography Open Database"}, "ground_state": {"method": "r²SCAN+rVV10", "program": "our DFT code", "energy_above_hull_meV_per_atom": 0, "magnetic_order": "none"}, "notes_on_the_results": {"notes": ["VASP then relaxed the perfect cell and two of the defect's structures in DD-RSH-CAM, on the same lattice but without dispersion forces. The perfect cell's atoms hardly moved. The valence-band top is the perfect cell's highest level, moved by r²SCAN's step from its k-point to the true top, and the gap of 0.4 eV is DD-RSH-CAM's by our DFT code. Spin–orbit coupling is left out, and may narrow that gap by up to a few tenths of an eV. DD-RSH-CAM's share of exact exchange falls from 100% at short range to 6% at long range, which is the inverse of the crystal's electronic permittivity, and is half way between at 0.4 Å.", "With r²SCAN+rVV10, VASP also relaxed the states that are stable or nearly so in a larger supercell, of 128 atoms whose images lie 18.4 Å apart, and corrected them likewise. That changed their energies by −0.01 eV at −1. DD-RSH-CAM wasn't run in that cell, and its energies at those charges are given the same changes.", "As the Fermi level rises through the gap, the defect's charge goes from 0 to −1. (0/−1) is shallow: no deeper state of its hole was found, and a hydrogen-like model with a calculated band mass of 0.31 free-electron masses binds it by roughly 0.016 eV. No positive state was found to be stable in the gap.", "Counting from the valence-band top, the study from r²SCAN+rVV10's energies, in HSE06's gap of 0.4 eV, has (0/−1) shallow, about 0.016 eV from the valence-band top by a hydrogen-like model.", "At a charge of −1, it has 4 Sb at 2.77 Å, where In had 4 Sb at 2.82 Å.", "In DD-RSH-CAM some of the charge is in a band at a charge of 0, so that state is left out.", "The defect's own relaxation in DD-RSH-CAM gained 0.00 eV at −1.", "These further numbers aren't settled. A state at a charge of 0 isn't counted, since some of the charge is in a band. If it is counted, then by DD-RSH-CAM's own states, at 0 and −1, (0/−1) lies 0.11 eV above the valence-band top. The energy of so spread a hole depends on the cell. At its one k-point, the perfect crystal's highest filled level lies 0.11 eV below the valence-band top, and the hole gains up to 0.10 eV by exchange with itself.", "The remaining notes are on the crystal's structure and ground state.", "In r²SCAN+rVV10, a gap as narrow as this crystal's is often half the real one, or less."]}, "run_times": {"this_property": ["Our DFT code, r²SCAN DFPT permittivity and Born charges with their ground state (2 atoms, 8×8×8 k-mesh, 13×13×13 k-mesh for the density and further k-points of its own for the field's response): 20 s on 4 vCPUs (Intel Xeon).", "Our DFT code, RPA@r²SCAN dielectric matrix at one q-point with its ground state (2 atoms, 2×2×2 k-mesh, 622 empty bands, 150 eV screening cutoff): 5 s on 4 vCPUs (Intel Xeon).", "Our DFT code, DD-RSH-CAM single point (2 atoms, 6×6×6 k-mesh): 8 s on 16 vCPUs (Intel Xeon).", "Our DFT code, DD-RSH-CAM's screened stand-in single point with band energies (2 atoms, 6×6×6 k-mesh, bands at 2 k-points): 13 s on 16 vCPUs (Intel Xeon).", "Our DFT code, r²SCAN single point, 2 runs (2 atoms): 3 s (8×8×8 k-mesh) and 7 s (5×5×5 k-mesh) on 4 vCPUs (Intel Xeon).", "Our DFT code, r²SCAN single point with band energies, 4 runs (2 atoms, 7×7×7 k-mesh): from 4 s (bands at 4 k-points) to 12 s (bands at 2 k-points) on 4 vCPUs (Intel Xeon), summing to 30 s.", "Our DFT code, HSE06 single point (2 atoms, 6×6×6 k-mesh): 5 s on 16 vCPUs (Intel Xeon).", "Our DFT code, HSE06 single point with band energies, 3 runs (2 atoms, 6×6×6 k-mesh, bands at 2 k-points): 9 to 46 s each on 16 vCPUs (Intel Xeon), summing to 65 s.", "Our DFT code, r²SCAN DFPT permittivity and Born charges with their ground state (2 atoms, 5×5×5 k-mesh): 37 s on 4 vCPUs (Intel Xeon).", "Our DFT code, r²SCAN DFPT Γ-point phonons with their ground state (2 atoms, 5×5×5 k-mesh): 40 s on 4 vCPUs (Intel Xeon).", "pydefect, finite-size charge corrections, 7 runs: 2 to 3 s each on 4 vCPUs (AMD EPYC), summing to 16 s.", "Its runs, timed or not, include those on the perfect crystal, and the semilocal search for the defect's structures."]}}